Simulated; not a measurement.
{"formula": "Hf4ON", "space_group": "P2_1/c", "property": "optical response and colour of a metal", "method": {"name": "r²SCAN", "program": "dft", "known_error": "In our tests on 21 metals, its reflectance near 633 nm missed the measured one by 4 percentage points in the median, but by 19 to 28 in copper, TiN and AuAl₂, and in an earlier test by 38 in VN."}, "notes": ["The spectrum is that of independent particles, without local fields or spin–orbit coupling. The free electrons' damping isn't calculated, but taken as 0.1 eV. The transitions between bands are smeared by 0.1 eV, and their lifetimes, which would smooth peaks and dips, are left out.", "A reflectance is a flat surface's at normal incidence, and the colour is that of its mirror reflection in daylight. They and ε are means over polarisations. The film is free-standing and has that mean ε, and the sunlight is AM1.5G. The sphere is far smaller than the wavelength, and a value for a range is a mean over photon energy.", "The lowest plasmon is taken as the first energy at which ε₁ rises through zero with an ε₂ under 2, or under 5 if that zero is sharp. The strongest peak of energy loss can lie far higher. Over 8 eV ε₁ often grazes zero, so the plasmon can be many eV wide, and another zero could have counted. Its energy hasn't been tested against measurement."], "values": {"unscreened_plasma_energy_of_free_electrons_eV": 3.19, "least_unscreened_plasma_energy_over_polarisations_eV": 2.48, "polarisation_of_plasmon_and_onset": "in the direction in which the crystal conducts best", "lowest_plasmon_eV": 17.28, "interband_onset_eV": null, "reflectance_percent": {"450 nm": 41, "550 nm": 43, "633 nm": 45, "650 nm": 46}, "permittivity_at_633_nm": {"ε1": 2.1, "ε2": 13}, "interband_ε2": {"0.5 eV": 31, "0.75 eV": 30, "1 eV": 30, "1.25 eV": 25, "1.5 eV": 19, "2 eV": 13, "3 eV": 11, "5 eV": 7.7}, "colour_CIELAB": {"L*": 72, "a*": 0, "b*": 2, "C*": 2}, "sunlight_absorbed_by_an_opaque_piece_percent": 50, "daylight_through_a_10_nm_film_percent": 33, "width_of_hyperbolic_range_eV": 0.0, "absorption_of_a_small_sphere_in_water_um2_per_um3": {"400 to 700 nm": 17, "700 to 1350 nm": 6.5}, "mean_interband_ε2_from_800_to_2500_nm": 27}, "structure": {"cell": {"a": 6.386, "b": 5.096, "c": 6.472, "beta": 119.56}, "sites": [["Hf", "4e", 0.1719, 0.2466, 0.8366], ["Hf", "4e", 0.3356, 0.7478, 0.165], ["O", "2a", 0, 0, 0], ["N", "2b", 0.5, 0, 0]], "relaxed_in": "r²SCAN", "starting_structure": "a calculated one from the Alexandria database"}, "ground_state": {"method": "r²SCAN", "program": "dft", "energy_above_hull_meV_per_atom": 41, "magnetic_order": "none"}, "notes_on_the_results": {"notes": ["The free electrons' plasma energy is 3.19 eV (3.9 along a, 3.1 perpendicular to the ab plane and 2.5 along b). The plasmon is given for light polarised in the direction in which the crystal conducts best. That polarisation's ε₁ first rises through zero at 1.09 eV, but with an ε₂ of 14 that is too damped to count as a plasmon. The lowest zero that is sharp, or has little loss, is the plasmon at 17.28 eV.", "For light polarised in the direction in which the crystal conducts best, the ε₂ of the transitions between bands is already over 1 at 0.3 eV, the lowest energy that is looked at, so no onset is given. A clear window, in which it stays under 1 just above the plasmon, is looked for only where the plasmon lies under 5 eV.", "At 633 nm, depending on the polarisation, the reflectance runs from 40 to 47%, a contrast of 8 points by the unrounded values.", "The absorption of a small sphere of it in water has no strong, clear peak between 0.5 and 5 eV, but rises to 52 μm² per μm³ by 5 eV. The sphere's plasmon needs ε₁ near −3.5 and a small ε₂.", "From 4.12 eV to 5.08 eV, ε₁ is negative for one polarisation and positive for another, and that is the widest of several such stretches. But to count as hyperbolic it has to be larger in size than ε₂ in both, and no such range is 0.05 eV wide. Within that stretch it comes nearest at 4.64 eV, where ε is −1.2 + 8.5i along b and 2.9 + 8.0i at 3° from a."]}, "run_times": {"this_property": ["r²SCAN single point with independent-particle optics (12 atoms, 320 k-points, 96 empty bands, k·p interpolation between the k-points): 78 min on 16 vCPUs (AMD EPYC)."]}}